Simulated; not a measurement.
{"molecule": "ZrO2", "what": "How zirconium dioxide ionises, takes up an electron and breaks into ions, in the gas", "formula": "O2Zr", "about": "Each species is calculated as one molecule in vacuum, in its lowest form found. Molecules are chosen to fill series, and some have never been made.", "series": ["The ions of MO2, in the gas", "Ions by the loss of O from MO2, in the gas"], "method": {"program": "PySCF 2.15.1, with density fitting. Our own code converges most of its orbitals, by direct minimisation, moves the atoms, and does some of its sums in a faster order.", "structures": "Relaxed in ωB97X-D3(BJ) and def2-TZVP (def2-SVP on C and H past 12 atoms), with core potentials beyond Kr, and with diffuse s and p functions for an anion. Differences of its forces gave the harmonic vibrations. Hirshfeld's charges and spins rest on spherical, spin-restricted Hartree–Fock atoms in their ground configurations, with fractional fillings.", "search": "A neutral's shapes, conformers and spins were searched with the learned potential OrbMol-v2, and then with DFT. Each ion was relaxed in its likely spins, first in def2-SVP, from the neutral's structure, from forms that the potential proposed and, with up to 8 atoms, from stretched and bent ones. It's the lowest form that any start reached, even if its bonds changed. Other isomers weren't searched for, and may lie lower.", "energies": "Differences of single points on those structures, with all electrons and scalar relativity (X2C), in x2c-TZVPPall with diffuse s, p and d functions (on H, x2c-TZVPall with a diffuse s). Each electronic state is the lowest found in ωB97X-D3(BJ), and the other methods start from it. Open shells are unrestricted, and so is a singlet where that was found to lower it. The main method is ωB97M-V, whose VV10 term is added after convergence, and B2GP-PLYP is a double hybrid. Each species has the spin that is lowest in ωB97M-V, unless all three other functionals put another lower. PBE0, and r²SCAN more so, tend to spread a hole or an extra electron too widely, which makes such ions too stable. An anion counts only if it holds its electron, in ωB97M-V and at its own structure, since the energy of one that doesn't depends on the basis.", "CCSD(T)": "On BHandHLYP's determinant of the same state, in x2c-QZVPPall with diffuse s to f functions (on H, x2c-TZVPPall with diffuse s and p). The empty orbitals are cut to the natural ones with fillings over about 10⁻⁴, and MP2 adds the rest. The valence is correlated, with the outer core of groups 1 to 12 and the filled d shell of groups 13 and 14. It isn't extrapolated to a complete basis.", "shared_terms": "Every method's value includes the same spin–orbit shift, from two-component X2C with Boettger's screening, in a split-valence basis, with 30% exact and 70% non-collinear Slater exchange, whose spin part is scaled where a transition metal's spin would otherwise change. In tests that scaling itself lowered a state by up to 0.14 eV (2% of an ionisation energy), and which states had it isn't recorded. The shift can also miss much of a degenerate level's lowering, which matters most in small radicals of heavy metals. Adiabatic values and thresholds are for 0 K, with the same unscaled zero-point energies. Vertical ones have none. An affinity is positive where the anion lies below the neutral."}, "checks_against_measurements": ["On 24 measured vertical ionisation energies of transition metals' compounds (d⁰ and d¹⁰ halides and oxides, metallocenes and two carbonyls), ωB97M-V is off by a mean of 0.22 eV (2.3%), which passes the limit of 5% that was set beforehand, as do its trends. It had no case like this one, so this counts as unchecked.", "On 23 measured adiabatic ionisation energies of transition metals' compounds (small oxides, carbonyls, Cp compounds and three monofluorides), ωB97M-V is off by a mean of 0.22 eV (2.9%), which passes the limit of 5% that was set beforehand, as do its trends. Its mean signed error is -1.8%, and its largest is 0.68 eV. Its differences between related molecules are 16% off, and 37 of the 38 that are clearly not zero have the right sign. The other methods' mean errors are PBE0-D3(BJ) 2.4% on 23, r²SCAN-D4 2.7% on 23, B2GP-PLYP-D3(BJ) 7.1% on 23, CCSD(T) 1.7% on 14.", "On 36 measured adiabatic electron affinities of transition metals' compounds (mostly oxides and carbonyls, with only two halides), ωB97M-V is off by a mean of 0.20 eV (9.8%), which passes the limit of 12% that was set beforehand, as do its trends. Its mean signed error is -5.6%, and its largest is 0.82 eV. Its differences between related molecules are 32% off, and 71 of the 72 that are clearly not zero have the right sign. The other methods' mean errors are PBE0-D3(BJ) 9.5% on 36, r²SCAN-D4 10.7% on 36, B2GP-PLYP-D3(BJ) 18.5% on 36, CCSD(T) 4.9% on 30.", "On 14 measured vertical detachment energies (two thirds of them of metal halides' closed-shell anions), ωB97M-V is off by a mean of 0.13 eV (2.7%), but that is too few to judge. It gave no value for 1 more. Its mean signed error is -2.0%, and its largest is 0.22 eV. Its differences between related molecules are 17% off, and 5 of the 5 that are clearly not zero have the right sign. The other methods' mean errors are PBE0-D3(BJ) 11.1% on 14, r²SCAN-D4 15.0% on 14, B2GP-PLYP-D3(BJ) 5.4% on 14, CCSD(T) 1.2% on 14.", "On 16 measured thresholds of dissociative ionisation (of halomethanes, three hydrides and three carbonyls), ωB97M-V is off by a mean of 0.25 eV (2.1%), which passes the limit of 3% that was set beforehand, as do its trends. It had no case like this one, so this counts as unchecked.", "Vertical affinities and the other thresholds have no check of their own."], "check_of_the_search": "120 of these molecules, of up to 25 atoms, were drawn at random and calculated again from other starts, with twice the search. Of 63 main-group ones, 59 kept their ionisation energies and adiabatic affinity within 0.05 eV (about 0.5% of an ionisation energy), and in 1 a value changed by over 0.2 eV or only one search found the ion. Of 57 with a transition metal, 54 kept their ionisation energies and adiabatic affinity within 0.05 eV (about 0.5% of an ionisation energy), and in none a value changed by over 0.2 eV or only one search found the ion.", "check_in_a_second_code": "Psi4 1.11 repeated ωB97M-V's single points for 56 small molecules drawn at random, from its own first guess and with no search for the electronic state. Of 99 adiabatic ionisation energies and affinities, 88 agree within 0.02 eV (about 0.2% of an ionisation energy, or 1% of an affinity), and 9 differ by over 0.1 eV. In 8 of those Psi4's total energies are the higher, as they would be if it stopped in a higher state. The median difference is 0.3 meV. ", "doubts": ["Some of these results are doubtful; see the notes after them."], "ionisation": {"vertical_ionisation_energy": {"eV": {"ωB97M-V": 9.23, "PBE0-D3(BJ)": 9.06, "r²SCAN-D4": 8.96, "B2GP-PLYP-D3(BJ)": 9.48, "CCSD(T)": 9.22}, "agreement": "They agree on its sign, and span 0.52 eV (6% of ωB97M-V's).", "of_which_eV": {"spin–orbit": 0.0}}, "adiabatic_ionisation_energy": {"eV": {"ωB97M-V": 8.98, "PBE0-D3(BJ)": 8.93, "r²SCAN-D4": 8.9, "B2GP-PLYP-D3(BJ)": 9.17, "CCSD(T)": 9.1}, "agreement": "They agree on its sign, and span 0.27 eV (3% of ωB97M-V's).", "of_which_eV": {"zero-point": -0.02, "spin–orbit": 0.0}}, "the_ion's_relaxation_from_the_neutral's_structure_in_ωB97M-V_eV": -0.23, "the_orbital_that_is_emptied_in_ωB97M-V": {"percent_on": {"O 2p": 97}, "rms_radius_Å": 1.7, "without_that_electron_it_is_a": "doublet"}}, "attachment": {"vertical_electron_affinity": {"eV": {"ωB97M-V": 1.48, "PBE0-D3(BJ)": 1.57, "r²SCAN-D4": 1.51, "B2GP-PLYP-D3(BJ)": 1.48, "CCSD(T)": 1.55}, "agreement": "They agree on its sign, and span 0.09 eV (6% of ωB97M-V's).", "of_which_eV": {"spin–orbit": 0.0}}, "adiabatic_electron_affinity": {"eV": {"ωB97M-V": 1.54, "PBE0-D3(BJ)": 1.62, "r²SCAN-D4": 1.59, "B2GP-PLYP-D3(BJ)": 1.59, "CCSD(T)": 1.66}, "agreement": "They agree on its sign, and span 0.12 eV (8% of ωB97M-V's).", "of_which_eV": {"zero-point": 0.01, "spin–orbit": 0.0}}, "anion's_vertical_detachment_energy": {"eV": {"ωB97M-V": 1.61, "PBE0-D3(BJ)": 1.69, "r²SCAN-D4": 1.62, "B2GP-PLYP-D3(BJ)": 1.58, "CCSD(T)": 1.66}, "agreement": "They agree on its sign, and span 0.11 eV (7% of ωB97M-V's).", "of_which_eV": {"spin–orbit": 0.0}}, "the_ion's_relaxation_from_the_neutral's_structure_in_ωB97M-V_eV": -0.05, "the_extra_electron's_orbital_in_the_relaxed_anion_in_ωB97M-V": {"percent_on": {"Zr 5s": 63, "Zr 4d": 10, "beyond the free atoms' filled and partly filled shells": 24}, "rms_radius_Å": 2.3, "without_that_electron_it_is_a": "singlet"}}, "breaking": {"a_threshold_is": "The least energy that an electron has to bring, for two parts at rest in their lowest forms. An ion can appear later than that, since no barrier or rate of breaking is calculated, and attachment happens only at the molecule's resonances, which aren't calculated either. A negative threshold means that the step gives out energy. To break a bond into neutrals or an ion pair, an electron usually has to excite the molecule first, which can take several eV more than the energy given. Only the breaks that are listed were calculated, and another, such as one within a ligand or the loss of H2 or HX, may need less.", "breaks": [{"parts": [{"species": "ZrO", "name": "zirconium monoxide", "spins": {"ZrO": "singlet", "ZrO⁺": "doublet", "ZrO⁻": "doublet"}, "in_ωB97M-V_eV": {"adiabatic ionisation energy": 6.68, "adiabatic electron affinity": 1.12}}, {"species": "O", "name": "oxygen atom", "spins": {"O": "triplet", "O⁺": "quartet", "O⁻": "doublet"}, "in_ωB97M-V_eV": {"adiabatic ionisation energy": 13.79, "adiabatic electron affinity": 1.47}}], "thresholds": [{"bond dissociation energy at 0 K": "ZrO2 → ZrO + O", "eV": {"ωB97M-V": 6.39, "PBE0-D3(BJ)": 6.39, "r²SCAN-D4": 6.63, "B2GP-PLYP-D3(BJ)": 6.52, "CCSD(T)": 6.42}, "agreement": "They agree on its sign, and span 0.24 eV (4% of ωB97M-V's).", "of_which_eV": {"zero-point": -0.07, "spin–orbit": -0.01}}, {"dissociative ionisation": "e⁻ + ZrO2 → ZrO⁺ + O + 2 e⁻", "eV": {"ωB97M-V": 13.07, "PBE0-D3(BJ)": 13.09, "r²SCAN-D4": 13.4, "B2GP-PLYP-D3(BJ)": 13.29, "CCSD(T)": 13.31}, "agreement": "They agree on its sign, and span 0.33 eV (3% of ωB97M-V's).", "of_which_eV": {"zero-point": -0.07, "spin–orbit": 0.0}, "dissociation_energy_of_ZrO2⁺_into_these_in_ωB97M-V_eV": 4.09}, {"dissociative ionisation": "e⁻ + ZrO2 → ZrO + O⁺ + 2 e⁻", "eV": {"ωB97M-V": 20.18, "PBE0-D3(BJ)": 20.22, "r²SCAN-D4": 20.31, "B2GP-PLYP-D3(BJ)": 20.17, "CCSD(T)": 19.93}, "agreement": "They agree on its sign, and span 0.38 eV (2% of ωB97M-V's).", "of_which_eV": {"zero-point": -0.07, "spin–orbit": -0.01}, "dissociation_energy_of_ZrO2⁺_into_these_in_ωB97M-V_eV": 11.2}, {"dissociative attachment": "e⁻ + ZrO2 → ZrO⁻ + O", "eV": {"ωB97M-V": 5.27, "PBE0-D3(BJ)": 5.26, "r²SCAN-D4": 5.55, "B2GP-PLYP-D3(BJ)": 5.45, "CCSD(T)": 5.23}, "agreement": "They agree on its sign, and span 0.32 eV (6% of ωB97M-V's).", "of_which_eV": {"zero-point": -0.08, "spin–orbit": -0.01}, "dissociation_energy_of_ZrO2⁻_into_these_in_ωB97M-V_eV": 6.81}, {"dissociative attachment": "e⁻ + ZrO2 → ZrO + O⁻", "eV": {"ωB97M-V": 4.92, "PBE0-D3(BJ)": 5.02, "r²SCAN-D4": 5.14, "B2GP-PLYP-D3(BJ)": 5.15, "CCSD(T)": 5.03}, "agreement": "They agree on its sign, and span 0.23 eV (5% of ωB97M-V's).", "of_which_eV": {"zero-point": -0.07, "spin–orbit": -0.01}, "dissociation_energy_of_ZrO2⁻_into_these_in_ωB97M-V_eV": 6.47}, {"ion pair": "e⁻ + ZrO2 → ZrO⁺ + O⁻ + e⁻", "eV": {"ωB97M-V": 11.6, "PBE0-D3(BJ)": 11.73, "r²SCAN-D4": 11.91, "B2GP-PLYP-D3(BJ)": 11.91, "CCSD(T)": 11.92}, "agreement": "They agree on its sign, and span 0.32 eV (3% of ωB97M-V's).", "of_which_eV": {"zero-point": -0.07, "spin–orbit": 0.0}}]}], "notes": ["In ωB97M-V the lowest dissociative ionisation here is e⁻ + ZrO2 → ZrO⁺ + O + 2 e⁻, at 13.07 eV. It's the lowest in the other methods too.", "In ωB97M-V the lowest dissociative attachment here is e⁻ + ZrO2 → ZrO + O⁻, at 4.92 eV. It's the lowest in the other methods too."]}, "structures": [{"species": "ZrO2", "spin": "singlet", "starts_relaxed": {"by the learned potential": 8, "by DFT": 5}, "in_ωB97X-D3(BJ)": {"parts": [{"part": "Zr", "count": 1, "Hirshfeld_charge_e": 1.04}, {"part": "O", "count": 2, "distances_Å": {"Zr–O": 1.761}, "Hirshfeld_charge_e": -0.52}], "angles_degrees": {"O–Zr–O": [110]}, "zero_point_energy_eV": 0.135, "harmonic_wavenumbers_cm⁻¹": "303 898 974", "atoms_Å": "Zr 0.000 0.000 0.000; O -0.175 -1.737 0.236; O 1.431 0.569 0.854"}}, {"species": "ZrO2⁺", "spin": "doublet", "⟨S²⟩_in_ωB97M-V": 0.76, "starts_relaxed": {"by the learned potential": 18, "by DFT": 7}, "in_ωB97X-D3(BJ)": {"parts": [{"part": "Zr", "count": 1, "Hirshfeld_charge_e": 1.46, "Hirshfeld_spin": -0.05}, {"part": "O", "count": 1, "distances_Å": {"Zr–O": 1.901}, "Hirshfeld_charge_e": -0.15, "Hirshfeld_spin": 0.9}, {"part": "O", "count": 1, "distances_Å": {"Zr–O": 1.69}, "Hirshfeld_charge_e": -0.31, "Hirshfeld_spin": 0.15}], "angles_degrees": {"O–Zr–O": [100]}, "zero_point_energy_eV": 0.116, "harmonic_wavenumbers_cm⁻¹": "201 637 1041", "atoms_Å": "Zr 0.000 0.000 0.000; O 1.825 -0.501 -0.173; O -0.698 -1.504 0.328"}}, {"species": "ZrO2⁻", "spin": "doublet", "⟨S²⟩_in_ωB97M-V": 0.75, "starts_relaxed": {"by the learned potential": 18, "by DFT": 7}, "in_ωB97X-D3(BJ)": {"parts": [{"part": "Zr", "count": 1, "Hirshfeld_charge_e": 0.23, "Hirshfeld_spin": 1.0}, {"part": "O", "count": 2, "distances_Å": {"Zr–O": 1.799}, "Hirshfeld_charge_e": -0.61, "Hirshfeld_spin": 0.0}], "angles_degrees": {"O–Zr–O": [111]}, "zero_point_energy_eV": 0.125, "harmonic_wavenumbers_cm⁻¹": "286 827 906", "atoms_Å": "Zr 0.000 0.000 0.000; O -0.304 -1.762 0.204; O 1.493 0.510 0.865"}}], "notes_on_the_results": {"doubts": ["The methods disagree on the spin of ZrO: the triplet is lower in PBE0-D3(BJ) and r²SCAN-D4, by up to 0.09 eV. The relaxed ZrO is taken as the singlet in every method.", "In ωB97M-V, ZrO is a mixture of spins (⟨S²⟩ is 0.49, against 0.00 for a pure singlet), and no energy is corrected for that.", "In the reference determinant of B2GP-PLYP-D3(BJ), ZrO2⁺ at the neutral's structure is a mixture of spins (⟨S²⟩ is 0.91, against 0.75 for a pure doublet), which makes B2GP-PLYP-D3(BJ) less sure."]}, "run_times": ["search over shapes, conformers and spins, with the learned potential OrbMol-v2, 2 runs (2 to 3 atoms): 10 to 12 s each on 4 vCPUs (AMD EPYC).", "ωB97X-D3(BJ) relaxations of a neutral species, with its vibrations, and its single points in four functionals and with spin–orbit coupling, and its ions at that structure, its Hartree–Fock orbitals and its dipole in small fields, in PySCF, 3 runs (1 to 3 atoms): 36 to 186 s each on 4 vCPUs (AMD EPYC).", "CCSD(T) in a quadruple-zeta basis, in PySCF, 3 runs (3 atoms): 67 to 215 s each on 8 vCPUs (AMD EPYC, Intel Xeon).", "search over the ions' shapes, conformers and spins, with the learned potential OrbMol-v2 (3 atoms): 24 s on 4 vCPUs (AMD EPYC).", "ωB97X-D3(BJ) relaxations of a cation, with its vibrations, and its single points in four functionals and with spin–orbit coupling, in PySCF, 3 runs (1 to 3 atoms): 7 to 152 s each on 4 vCPUs (AMD EPYC).", "ωB97X-D3(BJ) relaxations of an anion, with its vibrations, and its single points in four functionals and with spin–orbit coupling, in PySCF, 3 runs (1 to 3 atoms): 10 to 200 s each on 4 vCPUs (AMD EPYC).", "CCSD(T) in a quadruple-zeta basis, in PySCF, 6 runs (1 to 2 atoms): 5 to 129 s each on 4 vCPUs (AMD EPYC)."]}